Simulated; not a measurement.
{"formula": "EuMgF4", "space_group": "Cmcm", "property": "magnetic ordering temperature, exchange couplings and magnons", "method": {"name": "r²SCAN+U (U = 5.4 eV on Eu) linear response, with a classical Monte Carlo", "program": "The DFT code and UppASD 6.0.2", "known_error": "It gave 0.5 to 2.9 times the measured one, and came within a quarter for none."}, "notes": ["These values belong to the calculated collinear order, which may well not be the real one, and another order would have others.", "The spins are turned slightly, with all the electrons free to relax, and the energy is mapped on E = −Σ J e·e over pairs of unit vectors, so a positive J favours parallel spins.", "The Curie–Weiss temperature is much rougher than an ordering temperature, and can have the wrong sign where couplings compete.", "A coupling's neighbours are the number of such pairs that an atom of its first site has, on average.", "With the same couplings, quantum spins S would have mean-field and Curie–Weiss temperatures (S + 1)/S times as large as these classical ones.", "The model leaves out the spins' dipolar energy, which matters where they order at a few kelvin.", "With a U the couplings and magnons may still be too strong. Classical spins order too low, which can hide that in the temperature.", "The remaining notes are on the crystal's structure and ground state.", "A real form can lie above another if it is made at high pressure or temperature. DFT can also misrank two forms, as r²SCAN puts rutile above anatase, and hcp Co above bcc.", "r²SCAN can make the volume of a compound of divalent Eu 5% too small.", "r²SCAN puts europium's filled 4f states too high, so the real gap may be much wider than r²SCAN's.", "r²SCAN can choose the wrong magnetic order, or give one to a crystal that really has none."], "caution": "The crystal's structure or ground state is in some doubt; see the notes after the results.", "structure": {"cell": {"a": 4.04, "b": 14.453, "c": 5.515}, "sites": [["Eu", "4c", 0, 0.3396, 0.25], ["Mg", "4c", 0, 0.0911, 0.25], ["F", "4a", 0, 0, 0], ["F", "4c", 0, 0.5991, 0.25], ["F", "8f", 0, 0.1886, 0.0022]], "relaxed_in": "r²SCAN", "starting_structure": "a calculated one from the Materials Project"}, "values": {"curie_temperature_K": 1.4, "mean_field_temperature_K": 2.1, "curie_weiss_temperature_K": 2.1, "model_keeps_the_order": true, "magnon_bandwidth_meV": 0.22, "spin_wave_stiffness_meV_Å2": 0.39, "exchange_stiffness_pJ_per_m": 0.01, "mean_spins_with_what_they_induce_μB": {"Eu": 7.0}, "chief_couplings": [{"pair": "Eu–Eu", "distance_Å": 4.04, "neighbours": 2, "J_meV": 0.05}, {"pair": "Eu–Eu", "distance_Å": 4.29, "neighbours": 4, "J_meV": 0.09}, {"pair": "Eu–Eu", "distance_Å": 5.51, "neighbours": 2, "J_meV": 0.02}]}, "ground_state": {"method": "r²SCAN", "program": "dft", "energy_above_hull_meV_per_atom": 54, "magnetic_order": "ferromagnetic", "kind_of_order_is_decided_in_this_method": false}, "notes_on_the_results": {"notes": ["Europium's couplings are weak, so they can be sensitive to the PAW data, to the U, and to the orbitals on which that acts, which here are orthogonalised pseudo-atomic ones.", "In this calculation it is an insulator.", "All of one atom's couplings add up to: Eu +0.54 meV. The model fades them out between 7 and 14 Å, and each sum is of the faded ones, though the chief couplings are given whole.", "In the model this order is stable against every small turn, so no spiral, canting or other order lies lower.", "The magnons are from linear spin-wave theory without anisotropy. Their stiffness is the geometric mean of three principal values that run from 0.18 to 0.64 meV Å².", "The response is on a k-mesh of 144 points, with a smearing of 0.05 eV.", "The remaining notes are on the crystal's structure and ground state.", "Another structure of this formula, one built by analogy in space group Cmc2_1, lies 35 meV per atom below the crystal.", "The magnetic order is undecided, since the lowest states are too close to rank with confidence.", "The gap depends on the order: in r²SCAN and on the same k-points, another state, with opposed spins and no net moment, has a gap that is 0.21 eV wider."]}, "run_times": {"this_property": ["r²SCAN+U single point (12 atoms, 120 k-points, spin-polarised, light settings): 13 s on 4 vCPUs (AMD EPYC).", "r²SCAN+U single point with exchange couplings (12 atoms, 144 k-points, spin-polarised): 6.0 min on 4 vCPUs (Intel Xeon).", "UppASD, classical Heisenberg Monte Carlo temperature scan with the model's ground state and spin waves (2 spins and 146 couplings per cell, supercells of some thousands of spins): 99 s on 2 vCPUs (AMD EPYC).", "Together these used 28 vCPU-minutes."]}}